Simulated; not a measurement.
{"formula": "Ca3Pt3Tl2Pb", "space_group": "Amm2", "property": "plasma frequency and Fermi velocity", "method": {"name": "r²SCAN", "program": "The DFT code and BoltzTraP2 26.3.1", "known_error": "In our tests on 28 metals, its plasma frequencies missed the measured ones by 13% in the median and were mostly too high, most of all in the magnets Fe and FeSn, at 1.7 and 2.6 times the measured."}, "notes": ["BoltzTraP2 interpolated the bands from 443 irreducible k-points. The sums over the Fermi surface are at 300 K, without spin–orbit coupling. The plasma frequency is Drude's, unscreened. All electrons are taken to have one mean free path λ, which isn't calculated. Correlations that make electrons heavier are left out."], "values": {"plasma_frequency_eV": 3.79, "rms_fermi_velocity_1e5_m_per_s": 5.75, "resistivity_times_mean_free_path_1e-16_ohm_m2": 21.9, "lowest_plasma_frequency_eV": 3.64, "highest_plasma_frequency_eV": 3.95, "resistivity_times_mean_free_path_along_best_axis_1e-16_ohm_m2": 20.8, "resistivity_times_mean_free_path_along_worst_axis_1e-16_ohm_m2": 24.0}, "structure": {"cell": {"a": 4.023, "b": 13.435, "c": 7.679}, "sites": [["Ca", "2a", 0, 0, 0], ["Ca", "4d", 0, 0.2032, 0.3986], ["Pt", "2a", 0, 0, 0.5993], ["Pt", "4e", 0.5, 0.165, 0.1028], ["Tl", "4e", 0.5, 0.1331, 0.7305], ["Pb", "2b", 0.5, 0, 0.339]], "relaxed_in": "r²SCAN", "starting_structure": "a calculated one from the Open Quantum Materials Database"}, "ground_state": {"method": "r²SCAN", "program": "dft", "energy_above_hull_meV_per_atom": 2, "magnetic_order": "none"}, "notes_on_the_results": {"notes": ["The plasma frequency is 3.95 eV along c, 3.76 along a and 3.64 along b, with a root mean square of 3.79. On their own k-mesh, these sums have 0.38 states per eV and atom at the Fermi level.", "The resistivity times λ is 20.8 × 10⁻¹⁶ Ω m² along c, 21.1 along a and 24.0 along b, with a harmonic mean of 21.9."]}, "run_times": {"this_property": ["r²SCAN single point with band energies (9 atoms, 210 k-points, bands at 70 k-points): 43 s on 4 vCPUs (Intel Xeon).", "r²SCAN single point with band energies, 4 runs (9 atoms, 210 k-points): from 24 s (bands at 175 k-points) to 48 s (bands at 320 k-points) on 16 vCPUs (Intel Xeon), summing to 2.4 min.", "BoltzTraP2, band interpolation and Boltzmann transport, 3 runs (9 atoms, 5 bands): from 4 s (70 irreducible k-points) to 6 s (443 irreducible k-points) on 4 vCPUs (AMD EPYC), summing to 15 s.", "Together these used 43 vCPU-minutes."]}}